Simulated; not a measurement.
{"formula": "BaPdF5", "space_group": "C2/c", "property": "refractive index and optical absorption", "method": {"name": "r²SCAN by independent particles, moved to HSE06's gap, without excitons, local fields, phonons or spin–orbit coupling", "program": "dft", "known_error": "We have no test on magnets, and in our tests on 54 other crystals with direct gaps over 1.2 eV, it missed the refractive index measured below the gap by 3% on average."}, "notes": ["The onsets share the error of HSE06's gap. In our one test on a magnet of a 4d or 5d metal HSE06's gap was about 2 eV wider than the measured one, and in 44 magnetic insulators of 3d metals it missed by 0.7 eV on average.", "Coordinates of k are in the reciprocal axes of the conventional cell.", "The remaining notes are on the crystal's structure and ground state.", "r²SCAN can choose the wrong magnetic order, or give one to a crystal that really has none."], "caution": "Some of these results are doubtful; see the notes after them.", "values": {"refractive_index_at_long_wavelengths": 1.96, "electronic_permittivity": 3.98, "refractive_index_at_589_nm": 2.17, "refractive_index_at_589_nm_by_polarisation": {"perpendicular to the bc plane": 1.72, "along b": 1.76, "along c": 3.04}, "birefringence_at_long_wavelengths": 0.776, "birefringence_at_589_nm": 1.32, "abbe_number": 4.0, "onset_of_direct_absorption_at_1_per_μm_eV": 3.0, "onset_above_band_gap_eV": 0.06, "onset_of_direct_absorption_at_10_per_μm_eV": 3.0, "direct_absorption_at_589_nm_per_μm": 0, "efficiency_of_an_ideal_solar_cell_0.5_μm_thick_by_direct_absorption_percent": 4.5}, "structure": {"cell": {"a": 8.853, "b": 5.747, "c": 8.896, "beta": 114.31}, "sites": [["Ba", "4e", 0, 0.4901, 0.25], ["Pd", "4a", 0, 0, 0], ["F", "4e", 0, 0.9824, 0.25], ["F", "8f", 0.1242, 0.2919, 0.5508], ["F", "8f", 0.1924, 0.194, 0.1148]], "relaxed_in": "r²SCAN", "starting_structure": "a calculated one from the Alexandria database"}, "ground_state": {"method": "r²SCAN", "program": "dft", "energy_above_hull_meV_per_atom": 15, "magnetic_order": "antiferromagnetic"}, "notes_on_the_results": {"notes": ["Every transition is moved up by 1.74 eV, which makes the least direct gap 3.00 eV, as in HSE06. The band gap in HSE06 is 2.94 eV, and without phonons nothing is absorbed between the two.", "The transition across r²SCAN's least direct gap, at the zone-boundary point k = (1, 0, −0.5), is allowed: its Kane energy 2|p|²/m is 1.82 eV, as a mean over polarisations.", "Some polarisation reaches 1 per μm at 3.00 eV, and at 4.11 eV all of them do, a spread of 1.11 eV. The first polarisation lies along c and the last along b, 90° apart.", "Up to 10 eV, the mean ε₂, smoothed, has peaks of 15 at 3.1 eV and 4.3 at 7.9 eV.", "The mean indices, the absorption, its onsets and the efficiency are from n and k averaged over the three principal polarisations, whose permittivities are the eigenvalues of the complex tensor. The electronic permittivity is the mean of those eigenvalues in the static limit, and so needn't be the mean index squared.", "Sunlight (AM1.5G) offers 2.2 mA/cm² above the band gap of 2.94 eV, of which a film 500 nm thick on a mirror, with no reflection at its front, absorbs 1.9 by direct transitions. With only the radiative loss of a perfect absorber with that gap, a film's efficiency would be 4.5%. That is as uncertain as the absorption near the edge.", "At photon energies where a polarisation has a negative ε₁ and an ε₂ under 0.05, it reflects light and hardly absorbs it, so its k counts as zero in the absorption, the onsets and the efficiency.", "The shift exceeds the gap that it corrects, so the strength of the absorption near the edge is uncertain. Where that absorption is strong, the index is uncertain too, even at long wavelengths. In a magnet one shift for all transitions is crude, and those within an ion's own shell, which colour many such crystals, are missing.", "The remaining notes are on the crystal's structure and ground state.", "Another structure of this formula, one built by analogy with a form of HgPdF₅, in space group P-1, lies 13 meV per atom below the crystal.", "Without a U, the gap in r²SCAN of a compound with moments on an open d shell can be several times too narrow."]}, "run_times": {"this_property": ["HSE06 single point with band energies (14 atoms, 48 k-points, bands at 5 k-points, spin-polarised): 59 s on 16 vCPUs (AMD EPYC).", "r²SCAN single point with independent-particle optics, 2 runs (14 atoms, 192 k-points, spin-polarised): 48 s (1 k-point for the optics, 39 empty bands) and 57 min (64 empty bands) on 16 vCPUs (AMD EPYC).", "Together these used 16 vCPU-hours."]}}